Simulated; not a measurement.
{"material": "amorphous SiO₂/largely crystalline HfO₂ with an oxide layer of 50% Ba and 50% Th", "family": "dipole layers between amorphous silica and largely crystalline hafnia", "design": {"dopant": "Ba", "codopant": "Th", "share": 50}, "added_cations_1e14_per_cm2": {"Ba": 3.63, "Th": 3.63}, "method": "Learned potentials made this structure. NEP89 quenched the two films, and PET-MAD relaxed them, and then, with every mass set to 25 u, melted the middle of the stack at 5000 K, held it at 3200 K for 4.5 ps, cooled it to 1400 K in 9 ps and then to 100 K, and relaxed it. r²SCAN at 500 eV (PAW, Γ point, dipole correction) then relaxed it for up to 12 steps, towards 0.12 eV/Å. Atoms tagged 0 stayed where the potentials put them, and those tagged 2 moved as one body. The undoped stacks' and crystalline oxides' values were calculated beforehand in the DFT code, with the same PAW files. A threshold shift is the vacuum step of a blank, which is the same stack with a layer of HfO₂, less this stack's.", "check_against_measurements": "This method missed its check: for six elements, differences between mean shifts were 0.32 V off, where 0.25 was allowed and predicting no change gives 0.44. That supports a large change's direction, and not its size. The other quantities are unchecked. No measured shift was compared for Ba. No measured shift was compared for Th.", "limits": "There is no silicon channel, gate metal or fixed charge, and the layer was put at the interface by hand. The potentials have no explicit long-range electrostatics. PET-MAD's energies favour large dipoles more than r²SCAN's do, so it probably exaggerates differences between layers. The slab's free faces can set its gap. The melt's height is fixed by an assumed volume for each oxide, which the added thickness mostly repeats.", "note": "This is one small glass. Its step scatters from glass to glass by 0.6 to 1.2 V, depending on the layer, so only the mean of many is a prediction. A state's shares are as the DFT code divides it among the atoms, and another division would give other shares.", "zero_of_the_shifts": "The blank only adds HfO₂ to HfO₂, which should shift nothing, yet its vacuum step lies 0.26 ± 0.05 V from that of the stack with no layer, for an unknown cause. So the zero of these shifts is unsure by about that much, and those from the blank were mostly more negative than the measured ones.", "threshold_shift_of_all_cells_V": {"mean": -1.018, "standard_error": 0.074, "cells": 128, "mean_from_the_stack_with_no_layer": -0.753}, "r2SCAN": {"vacuum_step_hafnia_less_silica_eV": 0.573, "slab_gap_eV": 3.365, "highest_filled_state_shares": {"O": 0.96, "Si": 0.0, "Hf": 0.04, "Th": 0.0, "Ba": 0.0}, "lowest_empty_state_shares": {"O": 0.53, "Si": 0.1, "Hf": 0.02, "Th": 0.31, "Ba": 0.05}, "threshold_shift_V": -1.868, "largest_force_left_eV_per_angstrom": 0.088, "dopants": {"Ba": {"effective_coordination_number": 5.55, "oxygen_bond_angstrom": 2.722, "share_of_its_oxygens_on_Si": 0.62, "share_of_its_oxygens_on_Hf": 0.52}, "Th": {"effective_coordination_number": 5.73, "oxygen_bond_angstrom": 2.362, "share_of_its_oxygens_on_Si": 0.28, "share_of_its_oxygens_on_Hf": 0.76}}, "Si_O_Si_bridges": 41, "oxygens_on_one_Si": 14, "O_O_bonds": 0}, "structure_from_the_learned_potentials": {"cell_angstrom": [10.5, 10.5, 29.0], "elements": "O O Si O O O O Si O O O Si O O O Si O Si Si O O O O O O O Si O Si Si O O O Si O O Si O Si O Si O O O O Si O O Si O Si O O O O Si O O Si O O Si Si O O Si Si O Si Si O O O O Hf O O O O O O O O O Hf Hf O Hf Hf O O Hf O Hf O O O Hf O Hf Hf O O O O O O Hf Hf O O O Hf Hf O O Hf O Hf O O Hf O O O Hf O O O O Hf Hf O Hf O O O Hf O O O O Hf Hf Th O O Ba Ba Ba Th O O Ba Th Th O O O O O O O O", "tags": "10001001100001100100101100100110101011111001100111110011100001001111001122121112221222121112211211212121222122111212121122221221111222112111212111111111111111111111", "positions_angstrom": [[6.363, 9.033, 9.75], [10.329, 9.98, 5.24], [3.38, 1.358, 5.943], [6.757, 5.049, 8.137], [0.576, 9.085, 9.755], [6.169, 8.656, 5.44], [4.841, 9.188, 7.622], [3.348, 9.482, 11.606], [8.295, 6.008, 12.178], [3.032, 5.545, 5.015], [8.821, 7.913, 5.316], [7.364, 7.682, 5.984], [7.902, 3.769, 6.168], [7.996, 7.149, 10.007], [4.837, 5.96, 10.159], [0.332, 0.782, 6.059], [10.494, 8.426, 7.349], [4.255, 2.05, 8.936], [10.331, 9.633, 8.438], [9.469, 2.91, 8.164], [10.288, 5.278, 13.682], [4.723, 3.605, 8.764], [4.028, 8.326, 12.53], [5.445, 0.892, 9.084], [10.488, 4.592, 6.46], [1.016, 7.548, 5.05], [10.235, 3.547, 9.488], [3.54, 8.05, 5.678], [9.413, 3.357, 6.604], [8.202, 5.633, 10.562], [7.192, 7.718, 15.754], [0.295, 0.471, 7.662], [10.316, 2.541, 10.688], [10.304, 8.426, 5.718], [3.784, 0.317, 12.466], [1.853, 0.997, 5.623], [0.281, 8.938, 11.362], [0.124, 7.313, 11.863], [3.998, 1.959, 11.913], [5.891, 5.422, 16.756], [7.884, 8.539, 14.525], [9.912, 2.078, 5.736], [6.963, 6.157, 5.68], [9.44, 4.916, 9.966], [1.047, 4.388, 8.93], [3.625, 4.202, 5.781], [1.872, 6.428, 7.181], [1.776, 9.358, 11.888], [7.696, 8.42, 9.036], [3.837, 9.474, 10.075], [5.676, 4.818, 9.378], [2.899, 2.757, 12.762], [3.558, 1.579, 7.55], [3.666, 2.724, 5.092], [5.531, 2.295, 11.982], [5.089, 9.802, 9.083], [3.427, 1.914, 10.325], [4.324, 0.111, 5.476], [2.386, 6.914, 5.697], [5.187, 4.408, 6.149], [7.48, 7.823, 7.583], [9.41, 4.088, 14.596], [4.714, 9.126, 6.021], [2.556, 3.998, 7.005], [10.421, 3.683, 15.896], [9.627, 6.601, 12.968], [10.318, 2.264, 16.898], [6.844, 8.494, 13.265], [6.7, 4.818, 6.526], [1.29, 4.928, 7.417], [8.113, 4.81, 15.195], [8.751, 9.648, 8.933], [6.45, 5.89, 23.92], [1.199, 8.644, 22.16], [2.649, 3.484, 18.582], [1.191, 5.916, 21.969], [5.124, 0.128, 15.565], [9.832, 6.779, 16.519], [7.216, 7.156, 18.605], [4.703, 8.646, 22.148], [4.702, 0.671, 21.963], [6.45, 0.64, 23.916], [8.896, 1.981, 17.622], [2.947, 5.891, 23.914], [9.952, 9.764, 22.457], [8.198, 1.927, 23.553], [1.024, 4.903, 18.272], [8.198, 7.176, 23.55], [1.057, 0.833, 19.856], [2.83, 1.865, 19.836], [1.144, 10.071, 18.24], [4.699, 1.929, 23.547], [4.698, 3.394, 22.158], [4.964, 1.332, 19.548], [6.855, 9.661, 20.239], [9.949, 8.329, 23.985], [2.735, 7.117, 19.809], [8.216, 0.664, 19.502], [6.447, 8.331, 23.972], [2.826, 8.8, 18.715], [4.699, 7.181, 23.542], [6.516, 0.779, 18.113], [6.447, 3.081, 23.981], [2.527, 9.834, 20.387], [1.195, 3.392, 22.157], [9.946, 5.887, 23.92], [8.205, 8.641, 22.16], [4.294, 6.066, 15.734], [9.944, 4.511, 22.45], [9.946, 3.079, 23.978], [1.755, 7.741, 17.16], [2.005, 9.782, 14.987], [8.316, 3.664, 19.797], [2.946, 4.512, 22.45], [9.73, 1.956, 20.033], [2.953, 8.33, 23.971], [3.864, 9.596, 14.536], [9.953, 0.638, 23.929], [1.162, 5.948, 16.601], [2.89, 4.595, 20.225], [2.947, 3.08, 23.977], [2.952, 9.763, 22.446], [8.205, 0.665, 21.972], [4.7, 5.916, 21.965], [3.353, 5.168, 17.392], [1.198, 1.927, 23.549], [2.954, 0.639, 23.914], [4.627, 2.933, 18.379], [4.263, 10.265, 18.466], [8.57, 9.448, 18.144], [8.452, 8.218, 19.823], [6.449, 4.512, 22.452], [8.196, 3.388, 22.157], [1.196, 7.178, 23.549], [10.164, 7.335, 19.513], [1.062, 2.306, 17.976], [8.197, 5.915, 21.968], [1.016, 6.025, 19.945], [9.954, 4.66, 20.415], [4.589, 7.735, 18.177], [1.195, 0.669, 21.968], [9.773, 9.881, 20.359], [6.456, 9.764, 22.446], [7.889, 6.051, 16.893], [4.871, 5.867, 19.347], [8.172, 4.49, 18.048], [9.706, 9.92, 11.948], [0.755, 1.215, 13.337], [6.585, 2.646, 16.362], [7.948, 1.551, 11.645], [6.087, 9.262, 17.312], [8.482, 9.873, 15.158], [9.131, 2.82, 13.684], [2.338, 5.129, 12.534], [5.792, 6.86, 12.213], [0.005, 9.336, 16.478], [9.226, 7.7, 14.033], [6.878, 4.67, 10.579], [0.115, 1.042, 15.887], [4.402, 8.008, 15.519], [4.883, 5.72, 13.739], [6.546, 4.714, 20.313], [2.375, 5.72, 15.01], [6.893, 2.123, 20.077]]}, "structure_after_r2SCAN": {"cell_angstrom": [10.5, 10.5, 29.0], "elements": "O O Si O O O O Si O O O Si O O O Si O Si Si O O O O O O O Si O Si Si O O O Si O O Si O Si O Si O O O O Si O O Si O Si O O O O Si O O Si O O Si Si O O Si Si O Si Si O O O O Hf O O O O O O O O O Hf Hf O Hf Hf O O Hf O Hf O O O Hf O Hf Hf O O O O O O Hf Hf O O O Hf Hf O O Hf O Hf O O Hf O O O Hf O O O O Hf Hf O Hf O O O Hf O O O O Hf Hf Th O O Ba Ba Ba Th O O Ba Th Th O O O O O O O O", "tags": "10001001100001100100101100100110101011111001100111110011100001001111001122121112221222121112211211212121222122111212121122221221111222112111212111111111111111111111", "positions_angstrom": [[6.343, 9.047, 9.735], [10.329, 9.98, 5.24], [3.38, 1.358, 5.943], [6.757, 5.049, 8.137], [0.717, 9.151, 9.665], [6.169, 8.656, 5.44], [4.841, 9.188, 7.622], [3.364, 9.609, 11.532], [8.371, 6.063, 12.102], [3.032, 5.545, 5.015], [8.821, 7.913, 5.316], [7.364, 7.682, 5.984], [7.902, 3.769, 6.168], [7.932, 7.157, 9.993], [4.822, 6.023, 10.064], [0.332, 0.782, 6.059], [10.494, 8.426, 7.349], [4.264, 2.061, 8.918], [10.331, 9.633, 8.438], [9.469, 2.91, 8.164], [10.48, 5.45, 13.447], [4.723, 3.605, 8.764], [4.154, 8.515, 12.414], [5.468, 0.925, 9.038], [10.488, 4.592, 6.46], [1.016, 7.548, 5.05], [10.218, 3.562, 9.487], [3.54, 8.05, 5.678], [9.413, 3.357, 6.604], [8.197, 5.628, 10.526], [7.499, 8.307, 15.514], [0.295, 0.471, 7.662], [10.309, 2.608, 10.719], [10.304, 8.426, 5.718], [3.784, 0.48, 12.345], [1.853, 0.997, 5.623], [0.359, 9.015, 11.251], [0.195, 7.38, 11.616], [4.008, 2.107, 11.799], [6.112, 5.956, 16.489], [8.137, 8.934, 14.157], [9.912, 2.078, 5.736], [6.963, 6.157, 5.68], [9.402, 4.957, 9.828], [1.046, 4.388, 8.922], [3.625, 4.202, 5.781], [1.872, 6.428, 7.181], [1.818, 9.426, 11.859], [7.685, 8.433, 9.032], [3.799, 9.572, 9.988], [5.664, 4.834, 9.375], [2.979, 2.979, 12.642], [3.558, 1.579, 7.55], [3.666, 2.724, 5.092], [5.554, 2.377, 11.78], [5.091, 9.85, 9.056], [3.372, 1.944, 10.251], [4.324, 0.111, 5.476], [2.386, 6.914, 5.697], [5.187, 4.408, 6.149], [7.48, 7.823, 7.583], [9.553, 4.397, 14.437], [4.714, 9.126, 6.021], [2.556, 3.998, 7.005], [10.61, 4.069, 15.685], [9.733, 6.727, 12.776], [10.526, 2.668, 16.65], [7.041, 8.829, 12.936], [6.7, 4.818, 6.526], [1.29, 4.928, 7.417], [8.325, 5.272, 14.977], [8.768, 9.624, 8.945], [6.644, 6.485, 23.625], [1.394, 9.239, 21.865], [2.836, 3.987, 18.323], [1.386, 6.511, 21.674], [5.301, 0.552, 15.264], [10.044, 7.234, 16.252], [7.444, 7.67, 18.348], [4.898, 9.241, 21.853], [4.896, 1.266, 21.668], [6.644, 1.235, 23.621], [9.084, 2.363, 17.314], [3.141, 6.486, 23.619], [10.146, 10.359, 22.162], [8.392, 2.522, 23.258], [1.221, 5.392, 18.012], [8.393, 7.771, 23.255], [1.244, 1.37, 19.567], [3.03, 2.411, 19.583], [1.337, 10.564, 17.981], [4.894, 2.524, 23.252], [4.892, 3.989, 21.863], [5.149, 1.861, 19.273], [7.044, 10.2, 19.916], [10.144, 8.924, 23.69], [2.918, 7.671, 19.555], [8.415, 1.226, 19.161], [6.642, 8.926, 23.677], [3.012, 9.336, 18.457], [4.894, 7.776, 23.247], [6.685, 1.307, 17.808], [6.642, 3.676, 23.686], [2.735, 10.401, 20.101], [1.39, 3.987, 21.862], [10.141, 6.482, 23.625], [8.4, 9.236, 21.865], [4.476, 6.47, 15.471], [10.139, 5.106, 22.155], [10.14, 3.674, 23.683], [1.943, 8.202, 16.924], [2.154, 10.127, 14.82], [8.506, 4.223, 19.564], [3.14, 5.107, 22.155], [9.902, 2.531, 19.725], [3.147, 8.925, 23.676], [4.004, 9.973, 14.358], [10.147, 1.233, 23.634], [1.372, 6.418, 16.34], [3.092, 5.152, 19.931], [3.141, 3.675, 23.682], [3.147, 10.358, 22.151], [8.399, 1.26, 21.677], [4.895, 6.511, 21.67], [3.525, 5.635, 17.087], [1.392, 2.522, 23.254], [3.148, 1.234, 23.619], [4.816, 3.474, 18.109], [4.439, 10.809, 18.168], [8.759, 9.952, 17.835], [8.654, 8.763, 19.575], [6.644, 5.107, 22.157], [8.39, 3.982, 21.862], [1.391, 7.773, 23.254], [10.371, 7.903, 19.199], [1.257, 2.769, 17.732], [8.391, 6.51, 21.673], [1.205, 6.574, 19.653], [10.137, 5.248, 20.124], [4.784, 8.278, 17.944], [1.389, 1.264, 21.673], [9.959, 10.449, 20.049], [6.65, 10.358, 22.152], [8.101, 6.547, 16.662], [5.042, 6.409, 19.12], [8.404, 4.962, 17.764], [9.755, 9.994, 11.753], [0.799, 1.452, 13.132], [6.727, 3.21, 16.165], [7.907, 1.405, 12.086], [6.276, 9.758, 17.088], [8.811, 10.336, 14.498], [9.143, 3.082, 13.652], [2.527, 5.412, 12.327], [5.937, 7.125, 12.024], [0.168, 9.75, 16.295], [9.36, 7.9, 13.757], [6.849, 4.726, 10.578], [0.357, 1.442, 15.661], [4.661, 8.398, 15.282], [5.077, 5.957, 13.542], [6.744, 5.276, 20.032], [2.535, 6.206, 14.707], [7.081, 2.668, 19.76]]}, "run_times": ["melt and quench of 2 cells with the learned potential PET-MAD, 64 runs (164 atoms): 2,105 to 6,146 s each on 4 vCPUs (AMD EPYC, Intel Xeon).", "r²SCAN relaxation, 128 runs (164 atoms): 163 to 2,644 s each on 16 vCPUs (AMD EPYC, Intel Xeon).", "HSE06 single point, 4 runs (164 atoms): 470 to 730 s each on 16 vCPUs (AMD EPYC, Intel Xeon)."]}